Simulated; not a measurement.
{"formula": "PbO", "space_group": "Pmn2_1", "property": "band gap under pressure", "method": {"name": "r²SCAN+rVV10, from cells of slightly less and more volume with the shape and atoms relaxed, at 0 K", "program": "dft", "known_error": "In our tests of r²SCAN on nine mostly stiff crystals without moments, the gap's dE/d ln V was on average 1.0 eV from the measured one and its dE/dP 7 meV per GPa, though a soft crystal's error per GPa can be many times that."}, "notes": ["Its molecules, chains or layers are only weakly bound to one another, so the modulus, and any slope per GPa, is rough.", "The slopes leave out spin–orbit coupling, which can change them.", "The remaining notes are on the crystal's structure and ground state.", "The gap in r²SCAN+rVV10 is typically 20 to 30% too narrow, by our tests.", "With spin–orbit coupling a gap in r²SCAN+rVV10 is usually too narrow, so it needn't be nearer the real one than the gap without."], "caution": "The crystal's structure or ground state is in some doubt; see the notes after the results.", "values": {"gap_slope_with_pressure_meV_per_GPa": -66.9, "gap_slope_with_log_volume_eV": 1.66, "least_direct_gap_slope_with_log_volume_eV": 3.19, "hydrostatic_bulk_modulus_GPa": 24.8}, "measured": ["Measured on PbO (massicot, Pbcm): bulk modulus 22.7 GPa (single crystal, isothermal, single-crystal XRD compression).", "Measured on PbO (phase not stated): bulk modulus 23.1 GPa."], "structure": {"cell": {"a": 3.489, "b": 6.042, "c": 3.567}, "sites": [["Pb", "2a", 0, 0.2292, 0], ["O", "2a", 0, 0.8657, 0.0882]], "relaxed_in": "r²SCAN+rVV10", "starting_structure": "a calculated one from the Alexandria database"}, "ground_state": {"method": "r²SCAN+rVV10", "program": "dft", "energy_above_hull_meV_per_atom": 35, "band_gap_eV": 2.08, "band_gap_with_spin_orbit_eV": 1.88, "magnetic_order": "none"}, "notes_on_the_results": {"notes": ["With 2% less and more volume (steps of 0.02 in ln V), and the shape and atoms relaxed, the pressure changes by +0.53 and −0.46 GPa, which is a bulk modulus of 24.8 GPa. Each 1% of volume changes a by 0.13%, b by 0.52% and c by 0.36%.", "The r²SCAN+rVV10 gap changes by −32 meV when squeezed and by +34 meV when stretched, so dE/d ln V is 1.66 eV and dE/dP is −66.9 meV per GPa.", "The least direct gap changes by −64 meV when squeezed and by +64 meV when stretched, so its dE/d ln V is 3.19 eV and its dE/dP is −128.9 meV per GPa.", "The remaining notes are on the crystal's structure and ground state.", "The crystal lies 35 meV per atom above another structure of this formula, a measured one (COD 9012701) in space group P4/nmm."]}, "run_times": {"this_property": ["r²SCAN+rVV10 relaxation in a fixed cell, 6 runs (4 atoms, 486 k-points): from 8 s (1 step) to 17 s (5 steps) on 4 vCPUs (AMD EPYC), summing to 74 s.", "r²SCAN+rVV10 single point with band energies, 3 runs (4 atoms, 120 k-points): from 5 s (bands at 82 k-points) to 6 s (bands at 71 k-points) on 4 vCPUs (AMD EPYC), summing to 16 s.", "Together these used 6.0 vCPU-minutes."]}}